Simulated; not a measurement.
{"formula": "C18H8N4Se2Te2", "space_group": "P-1", "property": "relaxed structure and formation energy", "method": {"name": "r²SCAN+rVV10", "program": "dft", "known_error": "On molecular and organic crystals with hydrogen in our tests, none with a Hubbard U, it put 14 formation energies 0.1 eV per atom below their measured enthalpies, and made volumes 5% too small, on average. Its competing phases and elements may have used any of our builds. Put on one zero, their energies agreed within 0.13 meV per atom in nine of ten, but about one magnetic run in fifty ended in another state."}, "notes": ["The values with spin–orbit coupling rest on a further run, with no atom moved. All the others leave it out.", "The hull is built from a list of measured and predicted phases of these elements, in the same method. Most of those were relaxed by a learned potential and then loosely by DFT, which in a few left the potential's cell as it was.", "The formation energy leaves out zero-point energy, which matters with so much hydrogen.", "The cohesive energy is relative to free atoms, and not to free molecules.", "An organic compound can lie far above the hull and still keep, since its bonds change only over high barriers.", "The groups are judged by their atoms' distances, and leave out bonds to metals.", "A label such as C1 counts that element's sites, in the structure's order.", "Our list of phases has no other structure of this formula, so none was compared."], "caution": "Some of these results are doubtful; see the notes after them.", "structure": {"cell": {"a": 3.827, "b": 7.347, "c": 16.066, "alpha": 86.84, "beta": 82.82, "gamma": 81.11}, "sites": [["C", "2i", 0.05, 0.0007, 0.0394], ["C", "2i", 0.0602, 0.6837, 0.4892], ["C", "2i", 0.0879, 0.3928, 0.5709], ["C", "2i", 0.1529, 0.5787, 0.5623], ["C", "2i", 0.1772, 0.1207, 0.1922], ["C", "2i", 0.2466, 0.9383, 0.2061], ["C", "2i", 0.3113, 0.6559, 0.6245], ["C", "2i", 0.3913, 0.8372, 0.6185], ["C", "2i", 0.4088, 0.555, 0.6969], ["H", "2i", 0.1084, 0.8254, 0.4808], ["H", "2i", 0.1606, 0.3092, 0.6255], ["H", "2i", 0.1985, 0.2194, 0.2383], ["H", "2i", 0.326, 0.878, 0.2651], ["N", "2i", 0.4683, 0.9844, 0.6167], ["N", "2i", 0.4936, 0.4779, 0.7581], ["Te", "2i", 0.2136, 0.7649, 0.112], ["Se", "2i", 0.0463, 0.2264, 0.0902]], "relaxed_in": "r²SCAN+rVV10", "before_relaxation": {"source": "a measured one from the Crystallography Open Database", "space_group": "P-1", "cell": {"a": 3.876, "b": 7.271, "c": 16.735, "alpha": 87.04, "beta": 83.62, "gamma": 81.83}, "sites": [["C", "2i", 0.05, 0.009, 0.0377], ["C", "2i", 0.065, 0.684, 0.4934], ["C", "2i", 0.084, 0.384, 0.5666], ["C", "2i", 0.152, 0.574, 0.5621], ["C", "2i", 0.174, 0.154, 0.18], ["C", "2i", 0.231, 0.979, 0.1979], ["C", "2i", 0.31, 0.643, 0.6238], ["C", "2i", 0.392, 0.829, 0.6219], ["C", "2i", 0.411, 0.531, 0.693], ["H", "2i", 0.1124, 0.8082, 0.4875], ["H", "2i", 0.1462, 0.3056, 0.6113], ["H", "2i", 0.1911, 0.24, 0.2202], ["H", "2i", 0.2923, 0.9387, 0.2493], ["N", "2i", 0.46, 0.976, 0.6224], ["N", "2i", 0.488, 0.451, 0.7484], ["Te", "2i", 0.2028, 0.7863, 0.1139], ["Se", "2i", 0.0536, 0.249, 0.0784]]}}, "values": {"formation_energy_eV_per_atom": 0.329, "energy_above_hull_meV_per_atom": 453, "cohesive_energy_eV_per_atom": 5.17, "band_gap_eV": 0.0, "states_at_fermi_level_per_eV_per_atom": 0.05, "unenhanced_sommerfeld_coefficient_mJ_per_K2_per_mol_of_atoms": 0.12, "density_g_per_cm3": 2.6, "volume_Å3_per_atom": 13.01, "magnetic_order": "none", "formation_energy_with_spin_orbit_eV_per_atom": 0.33, "band_gap_with_spin_orbit_eV": 0.0, "states_at_fermi_level_with_spin_orbit_per_eV_per_atom": 0.05, "covalent_groups_of_non_metals_per_formula_unit": {"C6H4Se2Te2": 1, "C12H4N4": 1}, "dimensions_of_bonding": 0, "is_polar": false, "nearest_neighbours_Å": {"C–H": 1.08, "C–N": 1.16, "C–C": 1.34, "C–Se": 1.87, "C–Te": 2.06}, "neighbours": {"C1": "1 C at 1.37 Å, 1 Se at 1.89 Å and 1 Te at 2.09 Å", "C2 and C3": "1 H at 1.08 Å and 2 C at 1.36 to 1.42 Å (C–C–C 121°)", "C4 and C7": "3 C at 1.40 to 1.42 Å", "C5": "1 H at 1.08 Å, 1 C at 1.34 Å and 1 Se at 1.87 Å (C–C–Se 122°)", "C6": "1 H at 1.08 Å, 1 C at 1.34 Å and 1 Te at 2.06 Å (C–C–Te 119°)", "C8 and C9": "1 N at 1.16 Å and 1 C at 1.40 to 1.41 Å (N–C–C 177°)", "H1, H2, H3 and H4": "1 C at 1.08 Å", "N1 and N2": "1 C at 1.16 Å", "Te": "2 C at 2.06 and 2.09 Å (87° apart)", "Se": "2 C at 1.87 and 1.89 Å (95° apart)"}, "lowest_mixture_of_other_formulas": [{"formula": "C", "share_of_atoms": 0.494}, {"formula": "C3H6N6", "space_group": "P2_1/c", "share_of_atoms": 0.176, "formation_energy_eV_per_atom": -0.23}, {"formula": "(NH4)2Se5", "space_group": "P2_1/c", "share_of_atoms": 0.176, "formation_energy_eV_per_atom": -0.278, "structure_is_by_analogy": true}, {"formula": "NH3", "space_group": "P2_13", "share_of_atoms": 0.094, "formation_energy_eV_per_atom": -0.365, "structure_is_from": "the Materials Project"}, {"formula": "Te", "share_of_atoms": 0.059}], "energy_above_that_mixture_meV_per_atom": 453}, "measured": ["Measured at 296 K: a = 3.876 Å, b = 7.271 Å, c = 16.735 Å, α = 87.04°, β = 83.62° and γ = 81.83° (Morikami et al., Journal of Materials Chemistry, 2001; COD 7204163). The relaxed volume is 4.6% smaller. In the measured cell, the relaxed fractional coordinates put the farthest atom 0.51 Å from its measured place. One C atom's nearest N in the measured crystal lies at 1.12 Å, and in the relaxed one those two lie 1.16 Å apart. Either the calculation or the measurement may be at fault, since published coordinates are often much less sure than the cell.", "Measured: volume 13.64 Å³/atom (296 K, diffraction)."], "notes_on_the_results": {"notes": ["DFT reaches this structure both by itself and after a learned potential has taken the relaxation's first steps. No distortion of lower symmetry was looked for, except any that an order of spins or orbitals brings, so the crystal may be unstable against one.", "The states at the Fermi level are averaged over about 0.1 eV. Its bands overlap so little that this average may be what gives it most of them, so they and the Sommerfeld coefficient are only rough.", "The strongest bonds, judged by their lengths, form separate C₁₂H₄N₄ and C₆H₄Te₂Se₂ groups, and the shortest contact between those is H–N at 2.47 Å. Between atoms other than H it is N–Te at 2.89 Å.", "The formation energy is relative to graphite, H₂ molecules, N₂ molecules, trigonal Te and trigonal Se.", "No moments survive from a start with parallel spins.", "It has no gap, as the valence and conduction bands overlap, by at least 0.04 eV.", "With spin–orbit coupling it has no gap, as the valence and conduction bands overlap by at least 0.03 eV. Without it there is none, as they overlap by at least 0.04 eV. The two overlaps come from different k-points, so a change in them needn't all be the coupling's.", "Its bands, in r²SCAN+rVV10, touch or overlap only slightly, and that functional can close a real gap."]}, "run_times": {"relaxation_and_ground_state": ["The learned potential PET-MAD, first guess at the structure, which DFT may not use (34 atoms): 32 s on 4 vCPUs (AMD EPYC).", "r²SCAN+rVV10 single point, 4 runs (34 atoms): from 16 s (80 k-points, light settings) to 51 s (24 k-points, spin-polarised) on 16 vCPUs (Intel Xeon), summing to 2.3 min.", "r²SCAN+rVV10 relaxation, 8 runs (34 atoms): from 20 s (36 k-points, 5 steps) to 6.4 min (84 k-points, spin-polarised, 15 steps) on 16 vCPUs (Intel Xeon), summing to 18 min.", "r²SCAN+rVV10 single point with band energies, 3 runs (34 atoms, 100 k-points): from 23 s (bands at 15 k-points) to 34 s (bands at 30 k-points) on 16 vCPUs, summing to 87 s.", "r²SCAN+rVV10 single point with density of states (34 atoms, 42 k-points, 336-point k-mesh for the density of states): 57 s on 16 vCPUs (Intel Xeon).", "r²SCAN+rVV10+SOC single point with density of states (34 atoms, 42 k-points, 336-point k-mesh for the density of states): 14 min on 16 vCPUs (AMD EPYC).", "r²SCAN+rVV10+SOC single point with band energies (34 atoms, 42 k-points, bands at 15 k-points): 24 s on 16 vCPUs (AMD EPYC).", "Together these used 10 vCPU-hours."]}}